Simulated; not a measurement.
{"formula": "Rb4CeSc3Te8", "space_group": "R-3m", "property": "magnetic ordering temperature, exchange couplings and magnons", "method": {"name": "r²SCAN linear response, with a classical Monte Carlo", "program": "The DFT code and UppASD 6.0.2", "known_error": "Our tests had too few crystals with such spins to give its error."}, "notes": ["These values belong to the calculated collinear order, which may well not be the real one, and another order would have others.", "The spins are turned slightly, with all the electrons free to relax, and the energy is mapped on E = −Σ J e·e over pairs of unit vectors, so a positive J favours parallel spins.", "The response is on a k-mesh of 64 points, with 172 empty bands and a smearing of 0.05 eV.", "The Curie–Weiss temperature is much rougher than an ordering temperature, and can have the wrong sign where couplings compete.", "With the same couplings, quantum spins S would have mean-field and Curie–Weiss temperatures (S + 1)/S times as large as these classical ones.", "The remaining notes are on the crystal's structure and ground state.", "r²SCAN leaves the 4f electron of trivalent Ce at the Fermi level, which can make an insulator a metal. A partly filled 4f shell has several states in r²SCAN, and a calculation can end in one that is up to 0.1 eV per atom above the lowest.", "The ground state leaves out spin–orbit coupling, which may narrow or close its gap.", "Beside the open 4f shell of trivalent Ce, Eu or Yb, the gap in r²SCAN+rVV10 usually opens at the 4f levels, and was 4 to 8 times too narrow in our tests on five oxides.", "r²SCAN+rVV10 can choose the wrong magnetic order, or give one to a crystal that really has none."], "caution": "Some of these results are doubtful; see the notes after them.", "structure": {"cell": {"a": 8.8, "c": 25.212}, "sites": [["Rb", "3a", 0, 0, 0], ["Rb", "9e", 0.5, 0, 0], ["Ce", "3b", 0, 0, 0.5], ["Sc", "9d", 0.5, 0, 0.5], ["Te", "6c", 0, 0, 0.2299], ["Te", "18h", 0.1577, 0.8423, 0.101]], "relaxed_in": "r²SCAN+rVV10", "starting_structure": "a calculated one from the Alexandria database"}, "values": {"curie_temperature_K": null}, "ground_state": {"method": "r²SCAN+rVV10", "program": "dft", "energy_above_hull_meV_per_atom": 18, "magnetic_order": "ferromagnetic", "kind_of_order_is_decided_in_this_method": false}, "notes_on_the_results": {"notes": ["Because of the f moments of Ce, none of the figures below is given as a value.", "In this calculation it is an insulator. Its spins are Ce 1.00 μB, with what they induce around them. Spin–orbit coupling is left out, and the functional describes the f moments of Ce badly, so what follows may be far from the truth.", "The chief couplings in meV, each with the first atom's number of such neighbours: Ce–Ce −0.08 (6 at 8.80 Å).", "All of one atom's couplings add up to: Ce −0.40 meV. The model fades them out between 7 and 14 Å, and each sum is of the faded ones, though the chief couplings are given whole.", "Cooled in UppASD, the model ends in a spiral or canted state, 0.30 meV per spin below this order. In that state the Ce–Ce pairs at 8.80 Å that are parallel in this order have a mean cosine of −0.50, and the Ce–Ce pairs at 9.82 Å that are parallel in this order have a mean cosine of 0.00.", "In a classical Monte Carlo (UppASD) the cooled state orders at 0.24 K, against 0.76 K in mean field. That state isn't the collinear order that was calculated. Couplings from small turns may not hold so far from the calculated order, so they suggest only that turning some spins would lower it. In one direction its order has next to no stiffness, since its layers or chains are hardly coupled or since couplings cancel, and a lone layer or chain of such spins never quite orders. So the Monte Carlo's figure is only an estimate: the temperature at which the order spreads across the finite sample that was simulated, or across one of its layers. Whether and where the real crystal orders would depend on its anisotropy and on quantum fluctuations, which are left out. The Curie–Weiss temperature is −1.5 K for these classical spins.", "In our tests this response put near neighbours' couplings up to about 4 meV too far in favour of the order that it started from. With couplings as weak as these, that can decide whether the order is stable, and raise its temperature and its magnons' energies and speeds.", "The remaining notes are on the crystal's structure and ground state.", "The magnetic order is undecided, since the lowest states are too close to rank with confidence.", "The magnetic order is in doubt, since the runs that ranked the orders may have filled the orbitals differently."]}, "run_times": {"this_property": ["r²SCAN single point (16 atoms, 3×3×3 k-mesh, spin-polarised, light settings): 87 s on 4 vCPUs (Intel Xeon).", "r²SCAN single point with exchange couplings (16 atoms, 4×4×4 k-mesh, spin-polarised): 2.5 min on 32 vCPUs (Intel Xeon).", "UppASD, classical Heisenberg Monte Carlo temperature scan with the model's ground state (1 spin and 9 couplings per cell, supercells of some thousands of spins): 30 s on 16 vCPUs (Intel Xeon).", "Together these used 93 vCPU-minutes."]}}